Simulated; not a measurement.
{"formula": "NdBi", "space_group": "Fm-3m", "property": "orbital make-up of the electronic states", "method": {"name": "r²SCAN+rVV10, with Löwdin's projections of the states", "program": "our DFT code", "known_error": "In our tests on 61 crystals, our DFT code and VASP agreed within 0.05 eV on a centre and 1 point on a share nine times in ten, but another choice of orbitals often changes a share by 10 to 60% of itself, and typically moves a centre by 0.1 eV, or by 0.3 for an early metal's d and 0.7 for a metal's p."}, "notes": ["Our DFT code projects the states on free atoms' orbitals, made orthogonal by Löwdin's method, and our own script averages over energy, so counts and shares are approximate.", "A shell's centre is the mean energy of the middle 80% of its filled states, over all its element's atoms, and its marks are the means around their 10% and 90% points. Its count includes its share of the bonds, so a formally empty shell has one too.", "Energies are from the Fermi level, and states are counted down to −17 eV. A shell may have gaps between its marks, so its centre is a mean and needn't be a level. Weight in a distant band can pull a mark far out, and the centre too.", "Densities of states are of both spins, and are converged to about 5%, except beside narrow peaks and in dips. Those at the Fermi level are averaged over about 0.1 eV, so beside a steep edge they take in its tail.", "The rest of the states lies in shells that aren't named, such as most elements' outer s, or in no orbital, as between the atoms. Most metals' empty p shells aren't projected on, so their neighbours' counts and shares take in part of that weight.", "The d shell of Nd is wide enough to take in part of the neighbours' states, so its weight in the filled states and at the Fermi level can be too high.", "These states are calculated without spin–orbit coupling, which would split Bi 6p.", "The remaining notes are on the crystal's structure and ground state.", "Nd is calculated as trivalent, with its 4f electrons held in the core, so their moment and levels are left out. Its PAW file is pslibrary's, regenerated with an added f projector that was set by agreement with VASP.", "The ground state's values with spin–orbit coupling are our DFT code's without it, plus the changes that VASP finds in r²SCAN, since our DFT code can't add it with our PAW files that hold 4f electrons in the core."], "values": {"filled_shells": {"Nd 5d": {"electrons_per_atom": 2.0, "centre_eV": null, "lower_mark_eV": null, "upper_mark_eV": -1.0}, "Bi 6s": {"electrons_per_atom": 1.6, "centre_eV": -10.57, "lower_mark_eV": -10.9, "upper_mark_eV": -10.4}, "Bi 6p": {"electrons_per_atom": 3.8, "centre_eV": -2.04, "lower_mark_eV": -3.2, "upper_mark_eV": -1.0}}, "states_at_the_fermi_level_per_eV_per_atom": 0.12, "mean_states_per_eV_per_atom_in_ranges_from_the_fermi_level": {"−1.5 to 0 eV": 0.47, "−0.3 to 0 eV": 0.11, "0 to 0.3 eV": 0.14, "0 to 1.5 eV": 0.34}, "shares_at_the_fermi_level_percent": {"Nd 5d": 57, "Bi 6p": 40, "the rest": 3}, "states_at_the_fermi_level_per_eV_per_atom_of_its_element": {"Nd 5d": 0.14, "Bi 6s": 0.0, "Bi 6p": 0.096}}, "structure": {"cell": {"a": 6.47}, "sites": [["Nd", "4a", 0, 0, 0], ["Bi", "4b", 0.5, 0.5, 0.5]], "relaxed_in": "r²SCAN+rVV10", "starting_structure": "a measured one from the Crystallography Open Database"}, "ground_state": {"method": "r²SCAN+rVV10", "program": "our DFT code", "energy_above_hull_meV_per_atom": 0, "magnetic_order_without_4f_moments": "none"}, "notes_on_the_results": {"notes": ["Part of Nd 5d lies far down, among the s bands, which pull its lower mark down to −7.1 eV, and can pull its centre too, which comes out at −2.08 eV, so neither is given as a value.", "Within 1.5 eV of the Fermi level the density of states, per eV and atom and averaged over about 0.1 eV, is highest (1.16) at the lower end of that range. Within 1.5 eV of the Fermi level it is lowest (0.11) at −0.20 eV."]}, "run_times": {"this_property": ["Our DFT code, r²SCAN+rVV10 single point with density of states (2 atoms, 10×10×10 k-mesh, 18×18×18 k-mesh for the density of states): 11 s on 4 vCPUs (AMD EPYC)."]}}